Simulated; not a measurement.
{"formula": "ZrMo2O8", "space_group": "Pmn2_1", "property": "thermal expansion", "method": {"name": "the quasi-harmonic approximation to first order (Grüneisen's relation), by finite displacements in r²SCAN", "program": "The DFT code for the forces and stresses, with our own scripts for the phonons and their sums", "known_error": "In our test of r²SCAN on 31 insulators without moments, mostly simple and all bonded in three dimensions, which left out unsettled results, the mean coefficient near 300 K was typically 9% from the measured one, and nine in ten were within 20%."}, "notes": ["Wavevectors q are in the reciprocal axes of the conventional cell.", "The remaining notes are on the crystal's structure and ground state.", "A real form can lie above another if it is made at high pressure or temperature. DFT can also misrank two forms, as r²SCAN puts rutile above anatase, and hcp Co above bcc.", "In a wide-gap oxide of Ti, V, Nb, Ta, Mo or W, the gap in r²SCAN is typically 0 to 15% below the measured edge of absorption, by our tests."], "caution": "Some of these results are doubtful; see the notes after them.", "values": {"mean_linear_expansion_at_300_K_1e-6_per_K": null}, "structure": {"cell": {"a": 5.908, "b": 7.342, "c": 9.194}, "sites": [["Zr", "2a", 0, 0.2389, 0], ["Mo", "2a", 0, 0.078, 0.4012], ["Mo", "2a", 0, 0.5459, 0.676], ["O", "2a", 0, 0.1268, 0.2119], ["O", "2a", 0, 0.2756, 0.4991], ["O", "2a", 0, 0.3494, 0.7951], ["O", "2a", 0, 0.7238, 0.7929], ["O", "4b", 0.2433, 0.9453, 0.447], ["O", "4b", 0.2455, 0.4196, 0.0725]], "relaxed_in": "r²SCAN", "starting_structure": "a calculated one from the Materials Project"}, "ground_state": {"method": "r²SCAN", "program": "dft", "energy_above_hull_meV_per_atom": 8, "magnetic_order": "none"}, "notes_on_the_results": {"notes": ["The expansion isn't settled, since at the wavevectors that were sampled some modes change so steeply with strain that by 300 K the terms which this first-order theory leaves out are large. The mode most at fault lies at 58 cm⁻¹, with 70% of its kinetic energy on O, and has a Grüneisen parameter of −10.6. Taken at face value it gives a mean linear coefficient of −3.6 × 10⁻⁶/K. The numbers that follow may be far off, and aren't counted as results. The phonons are frozen waves at 2 special wavevectors, in supercells of up to 44 atoms, with the crystal pulled and pushed by up to 0.8%. The wavevectors were chosen from the lattice alone, since none of the learned potentials could guide the choice.", "At 300 K the mean linear coefficient is −3.6 × 10⁻⁶/K: −10.9 along a, 7.0 along b and −6.8 along c. The mean coefficient is −4.6 at 100 K, −4.1 at 200 K, −3.1 at 400 K, −2.9 at 500 K, −2.6 at 700 K, −2.4 at 1000 K and −2.3 at 1300 K, and averages −2.7 from 300 to 1000 K. The modes and the stiffness are kept as at 0 K, so above 300 K a real crystal's coefficient usually rises further than these do.", "At 300 K the coefficient is the mean Grüneisen parameter, −0.35, times the heat capacity, 1.70 J/(K cm³), over three times the bulk modulus, 55.4 GPa by Reuss's bound, all at the volume that zero-point motion gives at 0 K. The first two multiply to the thermal pressure coefficient, by which the pressure rises at fixed volume: −0.59 MPa/K. The full quasi-harmonic approximation, which lets the crystal soften as it swells and here, as a simplification, takes each frequency as a straight line in the strain, gives −4.1 × 10⁻⁶/K, and in insulators tends to overshoot.", "The lowest third of the modes, at 108 cm⁻¹ on average and with 61% of their kinetic energy on O, have a Grüneisen parameter of −1.21, and add −5.4 × 10⁻⁶/K to the mean coefficient. For the middle third (290 cm⁻¹, 72% on O) those are 0.09 and 0.3, and for the highest (744 cm⁻¹, 85% on O) 0.79 and 1.5. Each parameter may be off by 0.4 or more.", "Modes with a negative Grüneisen parameter, which stiffen as the crystal swells, take 8.6 × 10⁻⁶/K from the mean coefficient, which is more than the rest adds. They lie at 81 cm⁻¹ on average, with 63% of their kinetic energy on O.", "If the cell were held, the thermal pressure would grow by −1.21 along a, −0.31 along b and −0.93 along c, in MPa/K. The compliances that turn that into strain, at the volume of 0 K, are S₁₁ = 12.5, S₂₂ = 24.4, S₃₃ = 11.3, S₁₂ = −8.06, S₁₃ = −1.82 and S₂₃ = −5.21 per TPa.", "Zero-point motion changes the static crystal's volume by +0.33%, and warming to 300 K by a further −0.35%, which makes 18.12 Å³ per atom. That takes the bulk modulus from the static crystal's 58.2 GPa to 57.3. The heat capacity at 300 K is 18.6 J/(K·mol of atoms) at constant volume, and 18.6 at constant pressure.", "The calculated modes' frequencies follow, in cm⁻¹ at the volume of 0 K, with each one's Grüneisen parameter under an even pressure in brackets. At q = (0, 0, 1/2), which stands for 50.0% of the zone: 2 × 30 (−8.42), 2 × 46 (5.07), 2 × 53 (−2.17), 2 × 60 (−10), 2 × 92 (−4.41), 2 × 101 (2.35), 2 × 114 (0.52), 2 × 131 (−2.04), 2 × 144 (−0.98), 2 × 160 (−1.73), 2 × 190 (1.19), 2 × 196 (0.90), 2 × 231 (0.32), 2 × 245 (0.14), 2 × 281 (−0.13), 2 × 294 (−0.23), 2 × 309 (−0.15), 2 × 319 (−0.10), 2 × 320 (−0.04), 2 × 340 (0.02), 2 × 342 (0.41), 2 × 345 (0.12), 2 × 380 (1.32), 2 × 382 (0.56), 2 × 399 (1.47), 2 × 728 (0.27), 2 × 746 (0.70), 2 × 762 (1.05), 2 × 871 (0.23), 2 × 896 (0.39), 2 × 995 (0.38), 2 × 1001 (0.43), 2 × 1014 (0.19). At q = (1/2, 0, 1/2), which stands for 50.0% of the zone: 2 × 51 (−3.13), 2 × 58 (−2.74), 2 × 73 (−0.36), 2 × 83 (3.97), 2 × 96 (0.41), 2 × 105 (−2.52), 2 × 133 (0.90), 2 × 145 (−1.03), 2 × 151 (0.12), 2 × 177 (−0.60), 2 × 189 (−0.47), 2 × 210 (0.16), 2 × 221 (0.04), 2 × 247 (−0.21), 2 × 248 (−0.37), 2 × 296 (−0.21), 2 × 299 (−0.05), 2 × 306 (−0.03), 2 × 318 (0.63), 2 × 324 (0.34), 2 × 332 (0.46), 2 × 352 (−0.12), 2 × 380 (0.95), 2 × 393 (0.98), 2 × 396 (1.20), 2 × 720 (0.40), 2 × 747 (0.62), 2 × 775 (1.05), 2 × 880 (0.22), 2 × 903 (0.35), 2 × 993 (0.20), 2 × 999 (0.57), 2 × 1012 (0.25).", "In DFT the crystal has no imaginary mode at the wavevectors that were calculated for these numbers, at the volume that it has at rest. But in the learned potentials PET-OMAD, PET-MAD and PET-OMat, which relax the structure in place of DFT, the crystal has imaginary modes of 45i, 50i and 51i cm⁻¹ at rest or under a slight strain. None of the distortions that DFT tried, which a separate search in learned potentials chose and which were frozen in with nothing relaxed, lowers its energy by as much as 0.3 meV per atom. If it has a very soft mode after all, so few wavevectors miss what that adds. Left out are defects, melting and other changes of phase, and any anharmonicity beyond the modes' shift with strain.", "A separate calculation of its harmonic spectrum, by frozen waves, found no imaginary mode at its own wavevectors.", "The remaining notes are on the crystal's structure and ground state.", "The crystal lies 8 meV per atom above another structure of this formula, a measured one (COD 1540280) in space group C2/c."]}, "run_times": {"this_property": ["The learned potential PET-OMAD, relaxation, and quasi-harmonic phonons in supercells (22-atom unit cell): 4.5 min on 4 vCPUs (Intel Xeon).", "The learned potential PET-MAD, relaxation, and quasi-harmonic phonons in supercells (22-atom unit cell): 5.8 min on 4 vCPUs (Intel Xeon).", "The learned potential PET-OMat, relaxation, and quasi-harmonic phonons in supercells (22-atom unit cell): 4.4 min on 4 vCPUs (Intel Xeon).", "The learned potential PET-MAD, search for soft phonons and shears in small supercells, with nothing relaxed (22-atom unit cell, 8 irreducible q-points): 66 s on 4 vCPUs (Intel Xeon).", "The learned potential PET-OMat, search for soft phonons and shears in small supercells, with nothing relaxed (22-atom unit cell, 8 irreducible q-points): 52 s on 4 vCPUs (Intel Xeon).", "r²SCAN single point, 56 runs: from 22 s (44 atoms, 12 k-points) to 37 s (22 atoms, 72 k-points) on 4 vCPUs (AMD EPYC), summing to 27 min.", "r²SCAN single point, 226 runs: from 9 s (22 atoms, 96 k-points) to 29 s (44 atoms, 18 k-points) on 16 vCPUs, summing to 65 min.", "Together these used 20 vCPU-hours."]}}